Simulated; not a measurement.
{"formula": "C14H14B2N2O12Pt", "space_group": "P-1", "property": "electric field gradients and quadrupole couplings", "method": {"name": "r²SCAN+rVV10", "program": "dft", "known_error": "In our tests on 74 crystals, 83 quadrupole couplings of various elements lay typically 10% from the measured ones, and within 25% four times in five, though small ones can be far off."}, "notes": ["The gradients are for atoms at rest. Vzz is the tensor's principal value of largest size. A coupling is the size of eQVzz/h, for the isotope's tabulated quadrupole moment Q (Stone, IAEA, INDC(NDS)-0833, 2021). A site's number counts its element's sites in the structure's order.", "Spin–orbit coupling is left out, which can move the gradients at and beside Pt. In our tests it moved some heavy elements' by next to nothing, and Bi's in Bi₂Se₃ by over half.", "Our tests had no ²H, and no ¹⁴N in a molecule. Where water or a CH₃, NH₃ or NH₄ group turns, a measured coupling is an average, and can be far smaller.", "The remaining notes are on the crystal's structure and ground state.", "With spin–orbit coupling a gap in r²SCAN+rVV10 is usually too narrow, so it needn't be nearer the real one than the gap without."], "caution": "Some of these results are doubtful; see the notes after them.", "structure": {"cell": {"a": 3.543, "b": 10.005, "c": 12.564, "alpha": 103.26, "beta": 96.93, "gamma": 96.8}, "sites": [["N", "2i", 0.0426, 0.4164, 0.7624], ["H", "2i", 0.0961, 0.8843, 0.6889], ["H", "2i", 0.1238, 0.6501, 0.1033], ["H", "2i", 0.1593, 0.5125, 0.8145], ["H", "2i", 0.1985, 0.4776, 0.6259], ["H", "2i", 0.2754, 0.3342, 0.3614], ["H", "2i", 0.3426, 0.9439, 0.4202], ["H", "2i", 0.3821, 0.8901, 0.219], ["Pt", "1a", 0, 0, 0], ["B", "2i", 0.009, 0.7578, 0.5409], ["C", "2i", 0.07, 0.7377, 0.4163], ["C", "2i", 0.0672, 0.3918, 0.6542], ["C", "2i", 0.1149, 0.681, 0.1914], ["C", "2i", 0.2342, 0.8403, 0.3695], ["C", "2i", 0.2575, 0.8121, 0.257], ["C", "2i", 0.3257, 0.2393, 0.1601], ["C", "2i", 0.4418, 0.2608, 0.0508], ["O", "2i", 0.103, 0.1254, 0.1548], ["O", "2i", 0.1639, 0.8803, 0.6158], ["O", "2i", 0.2113, 0.3491, 0.4371], ["O", "2i", 0.2833, 0.1669, 0.9638], ["O", "2i", 0.3303, 0.6356, 0.948], ["O", "2i", 0.442, 0.3311, 0.2454]], "relaxed_in": "r²SCAN+rVV10", "starting_structure": "a measured one from the Crystallography Open Database"}, "values": {"sites": {"N": {"Vzz_1e21_V_per_m2": 1.67, "asymmetry": 0.47, "isotope": "14N", "quadrupole_coupling_size_MHz": 0.825, "highest_NQR_line_MHz": 0.717}, "H1": {"Vzz_1e21_V_per_m2": 3.97, "asymmetry": 0.07, "isotope": "2H", "quadrupole_coupling_size_MHz": 0.275, "highest_NQR_line_MHz": 0.211}, "H2": {"Vzz_1e21_V_per_m2": 2.59, "asymmetry": 0.07, "isotope": "2H", "quadrupole_coupling_size_MHz": 0.179, "highest_NQR_line_MHz": 0.138}, "H3": {"Vzz_1e21_V_per_m2": 2.53, "asymmetry": 0.11, "isotope": "2H", "quadrupole_coupling_size_MHz": 0.175, "highest_NQR_line_MHz": 0.136}, "H4": {"Vzz_1e21_V_per_m2": 2.78, "asymmetry": 0.05, "isotope": "2H", "quadrupole_coupling_size_MHz": 0.192, "highest_NQR_line_MHz": 0.147}, "H5": {"Vzz_1e21_V_per_m2": 3.08, "asymmetry": 0.07, "isotope": "2H", "quadrupole_coupling_size_MHz": 0.213, "highest_NQR_line_MHz": 0.163}, "H6": {"Vzz_1e21_V_per_m2": 2.84, "asymmetry": 0.03, "isotope": "2H", "quadrupole_coupling_size_MHz": 0.196, "highest_NQR_line_MHz": 0.148}, "H7": {"Vzz_1e21_V_per_m2": 2.85, "asymmetry": 0.05, "isotope": "2H", "quadrupole_coupling_size_MHz": 0.197, "highest_NQR_line_MHz": 0.15}, "Pt": {"Vzz_1e21_V_per_m2": null}, "B": {"Vzz_1e21_V_per_m2": 2.96, "asymmetry": 0.29, "Vzz_axis": "at 90° to its shortest bond (to O)", "isotope": "11B", "quadrupole_coupling_size_MHz": 2.9, "highest_NQR_line_MHz": 1.47}, "C1": {"Vzz_1e21_V_per_m2": 3.74, "asymmetry": 0.57}, "C2": {"Vzz_1e21_V_per_m2": -3.87, "asymmetry": 0.83}, "C3": {"Vzz_1e21_V_per_m2": -3.77, "asymmetry": 0.81}, "C4": {"Vzz_1e21_V_per_m2": 4.63, "asymmetry": 0.07}, "C5": {"Vzz_1e21_V_per_m2": 3.18, "asymmetry": 0.14}, "C6": {"Vzz_1e21_V_per_m2": 3.54, "asymmetry": 0.56}, "C7": {"Vzz_1e21_V_per_m2": 3.28, "asymmetry": 0.42}, "O1": {"Vzz_1e21_V_per_m2": 9.92, "asymmetry": 0.28, "isotope": "17O", "quadrupole_coupling_size_MHz": 6.14, "highest_NQR_line_MHz": 1.82}, "O2": {"Vzz_1e21_V_per_m2": 11.9, "asymmetry": 0.21, "isotope": "17O", "quadrupole_coupling_size_MHz": 7.36, "highest_NQR_line_MHz": 2.19}, "O3": {"Vzz_1e21_V_per_m2": 9.45, "asymmetry": 0.08, "isotope": "17O", "quadrupole_coupling_size_MHz": 5.85, "highest_NQR_line_MHz": 1.75}, "O4": {"Vzz_1e21_V_per_m2": 10.3, "asymmetry": 0.45, "isotope": "17O", "quadrupole_coupling_size_MHz": 6.36, "highest_NQR_line_MHz": 1.84}, "O5": {"Vzz_1e21_V_per_m2": -13.1, "asymmetry": 0.28, "isotope": "17O", "quadrupole_coupling_size_MHz": 8.09, "highest_NQR_line_MHz": 2.39}, "O6": {"Vzz_1e21_V_per_m2": -12.7, "asymmetry": 0.3, "isotope": "17O", "quadrupole_coupling_size_MHz": 7.87, "highest_NQR_line_MHz": 2.32}}}, "ground_state": {"method": "r²SCAN+rVV10", "program": "dft", "energy_above_hull_meV_per_atom": 230, "magnetic_order": "none"}, "notes_on_the_results": {"notes": ["In 10²¹ V/m², Vzz comes out as −19.6 (asymmetry 0.65) at Pt. That isn't given as a value, since it's what is left of large parts that cancel, on which our codes have disagreed.", "By Löwdin's projections, B's p orbital along the axis of Vzz holds 0.50 electrons, and the two across it 0.66 each on average. These counts move charge from anions to cations, so they compare only between sites with like neighbours, and to about 0.03 electron. In our tests an imbalance of under 0.2 electron followed the gradient poorly.", "Where the asymmetry is near 1, Vzz's sign and axis say little.", "The remaining notes are on the crystal's structure and ground state.", "In our tests on crystals of molecules, so narrow a gap in r²SCAN+rVV10 was typically 25 to 40% narrower than HSE06's."]}, "run_times": {"this_property": ["r²SCAN+rVV10 single point with electric field gradients (45 atoms, 112 k-points): 22 s on 16 vCPUs (AMD EPYC).", "r²SCAN+rVV10 single point (45 atoms, 112 k-points): 32 s on 16 vCPUs (AMD EPYC).", "Together these used 14 vCPU-minutes."]}}